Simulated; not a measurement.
{"formula": "Zn5In", "space_group": "P4/mmm", "property": "relaxed structure and formation energy", "method": {"name": "r²SCAN", "program": "dft", "known_error": "On alloys and other crystals with few anions or none in our tests, it missed measured formation enthalpies by 0.05 eV per atom and volumes by 1.5% on average. Its competing phases and elements may have used any of our builds. Put on one zero, their energies agreed within 0.13 meV per atom in nine of ten, but about one magnetic run in fifty ended in another state."}, "notes": ["A learned potential took the relaxation's first steps, and DFT finished it. No distortion of lower symmetry was looked for, except any that an order of spins or orbitals brings, so the crystal may be unstable against one.", "The hull is built from a list of measured and predicted phases of these elements, in the same method. Most of those were relaxed by a learned potential and then loosely by DFT, which in a few left the potential's cell as it was.", "The states at the Fermi level are averaged over about 0.1 eV.", "A label such as Zn1 counts that element's sites, in the structure's order.", "The formation energy is relative to hcp Zn and tetragonal In.", "Our list of phases has no other structure of this formula, so none was compared."], "caution": "Some of these results are doubtful; see the notes after them.", "values": {"formation_energy_eV_per_atom": 0.092, "energy_above_hull_meV_per_atom": 95, "cohesive_energy_eV_per_atom": 1.53, "band_gap_eV": 0.0, "states_at_fermi_level_per_eV_per_atom": 0.28, "unenhanced_sommerfeld_coefficient_mJ_per_K2_per_mol_of_atoms": 0.65, "density_g_per_cm3": 7.48, "volume_Å3_per_atom": 16.33, "magnetic_order": "none", "dimensions_of_bonding": 3, "is_polar": false, "nearest_neighbours_Å": {"Zn–Zn": 2.68, "In–In": 2.88}, "neighbours": {"Zn1": "12 Zn (8 at 2.71 and 4 at 2.88 Å) [cuboctahedron]", "Zn2": "8 Zn (4 at 2.68 and 4 at 2.88 Å) and 4 In at 3.13 Å", "Zn3": "12 Zn (4 at 2.68, 4 at 2.71 and 4 at 2.88 Å) [cuboctahedron]", "In": "4 In at 2.88 Å and 8 Zn at 3.13 Å [cuboctahedron]"}, "lowest_mixture_of_other_formulas": [{"formula": "Zn", "share_of_atoms": 0.75}, {"formula": "ZnIn2", "space_group": "Fm-3m", "share_of_atoms": 0.25, "formation_energy_eV_per_atom": -0.011, "structure_is_from": "Alexandria"}], "energy_above_that_mixture_meV_per_atom": 95}, "structure": {"cell": {"a": 2.884, "c": 11.78}, "sites": [["Zn", "1a", 0, 0, 0], ["Zn", "2g", 0, 0, 0.2989], ["Zn", "2h", 0.5, 0.5, 0.151], ["In", "1d", 0.5, 0.5, 0.5]], "relaxed_in": "r²SCAN", "before_relaxation": {"source": "a calculated one from the Alexandria database", "space_group": "P4/mmm", "cell": {"a": 2.957, "c": 11.802}, "sites": [["Zn", "1a", 0, 0, 0], ["Zn", "2g", 0, 0, 0.3025], ["Zn", "2h", 0.5, 0.5, 0.1509], ["In", "1d", 0.5, 0.5, 0.5]]}}, "notes_on_the_results": {"notes": ["In a separate calculation of its elastic constants at 0 K, a strain lowered the structure's energy, so it came out mechanically unstable. These values are for it undistorted.", "No lower state came from starting with parallel spins."]}, "run_times": {"relaxation_and_ground_state": ["The learned potential PET-MAD, first guess at the structure, which DFT may not use (6 atoms): 12 s on 4 vCPUs (Intel Xeon).", "r²SCAN single point, 4 runs (6 atoms): from 3 s (288 k-points, light settings) to 12 s (98 k-points, spin-polarised) on 4 vCPUs (Intel Xeon), summing to 29 s.", "r²SCAN relaxation (6 atoms, 392 k-points, 5 steps): 23 s on 4 vCPUs (Intel Xeon).", "r²SCAN relaxation (6 atoms, 864 k-points, 10 steps): 14 s on 16 vCPUs (Intel Xeon).", "r²SCAN single point with band energies (6 atoms, 484 k-points, bands at 207 k-points): 13 s on 4 vCPUs (Intel Xeon).", "Together these used 8.9 vCPU-minutes."]}}